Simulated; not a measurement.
{"formula": "Cs3NaBe2Cl8", "space_group": "P-3m1", "property": "orbital make-up of the electronic states", "method": {"name": "r²SCAN+rVV10, with Löwdin's projections of the states", "program": "our DFT code", "known_error": "In our tests on 61 crystals, our DFT code and VASP agreed within 0.05 eV on a centre and 1 point on a share nine times in ten, but another choice of orbitals often changes a share by 10 to 60% of itself, and typically moves a centre by 0.1 eV, or by 0.3 for an early metal's d and 0.7 for a metal's p."}, "notes": ["Our DFT code projects the states on free atoms' orbitals, made orthogonal by Löwdin's method, and our own script averages over energy, so counts and shares are approximate.", "A shell's centre is the mean energy of the middle 80% of its filled states, over all its element's atoms, and its marks are the means around their 10% and 90% points. Its count includes its share of the bonds, so a formally empty shell has one too.", "Energies are from the valence-band top, and states are counted down to −17 eV. A shell may have gaps between its marks, so its centre is a mean and needn't be a level. Weight in a distant band can pull a mark far out, and the centre too.", "The shares of the highest filled and the lowest empty state are means over any states that are degenerate with them. Those within 0.3 eV can differ, since a flatter band nearby can outweigh that state.", "The empty d shell of Cs isn't projected on, so the other atoms' shares take in part of that weight.", "These states are calculated without spin–orbit coupling, which would split Cs 5p.", "The remaining notes are on the crystal's structure and ground state.", "The gap of a halide in r²SCAN+rVV10 is typically 25 to 35% too narrow, by our tests."], "caution": "Some of these results are doubtful; see the notes after them.", "values": {"filled_shells": {"Cs 5p": {"electrons_per_atom": 6.0, "centre_eV": -5.93, "lower_mark_eV": -6.1, "upper_mark_eV": -5.5}, "Cl 3p": {"electrons_per_atom": 5.6, "centre_eV": -1.3, "lower_mark_eV": -3.1, "upper_mark_eV": -0.3}}, "shares_within_0.3_eV_of_the_valence_band_top_percent": {"Cl 3p": 99, "the rest": 1}, "shares_within_0.3_eV_of_the_conduction_band_bottom_percent": {"Cl 3p": 2, "the rest": 98}, "shares_of_the_highest_filled_state_percent": {"Cl 3p": 99, "the rest": 1}, "shares_of_the_lowest_empty_state_percent": {"the rest": 100}}, "structure": {"cell": {"a": 7.037, "c": 9.193}, "sites": [["Cs", "1a", 0, 0, 0], ["Cs", "2d", "1/3", "2/3", 0.347], ["Na", "1b", 0, 0, 0.5], ["Be", "2d", "1/3", "2/3", 0.7677], ["Cl", "2d", "1/3", "2/3", 0.9818], ["Cl", "6i", 0.1767, 0.8233, 0.6851]], "relaxed_in": "r²SCAN+rVV10", "starting_structure": "a calculated one, made by putting other elements into a structure from the Materials Project or the Crystallography Open Database and relaxing it with the learned potential PET-OMat"}, "ground_state": {"method": "r²SCAN+rVV10", "program": "our DFT code", "energy_above_hull_meV_per_atom": 11, "magnetic_order": "none"}, "notes_on_the_results": {"notes": ["The highest energy at which Cs 5p holds most of the states is −5.79 eV, and the next band begins 1.65 eV above that.", "The rest of the states lies in shells that aren't named, such as most elements' outer s, or in no orbital, as between the atoms. At the conduction-band bottom it is so large that the named shells are a poor description. Most metals' empty p shells aren't projected on, so their neighbours' counts and shares take in part of that weight."]}, "run_times": {"this_property": ["Our DFT code, r²SCAN+rVV10 single point with density of states (14 atoms, 48 k-points, 486-point k-mesh for the density of states): 34 s on 16 vCPUs (Intel Xeon)."]}}